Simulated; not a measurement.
{"formula": "RbAuI3", "space_group": "C2/m", "property": "spin–orbit splittings at the band edges", "method": {"name": "r²SCAN with spin–orbit coupling", "program": "dft", "known_error": "In our tests on 11 semiconductors with no atom heavier than tellurium, r²SCAN's split-off energies were typically 5% under the measured ones (in Carrier and Wei, arXiv:cond-mat/0403409), while its gaps are usually too narrow, and its spin splittings have had only one test against measurement (Sakano et al., arXiv:1205.3005)."}, "notes": ["The bands, and so the gap, were made self-consistent with spin–orbit coupling, with no atom moved.", "The crystal has an inversion, which with time reversal keeps every level twofold, so no band's spins are split.", "Coordinates of k are in the reciprocal axes of the conventional cell."], "caution": "The crystal's structure or ground state is in some doubt; see the notes after the results.", "structure": {"cell": {"a": 13.411, "b": 7.923, "c": 8.559, "beta": 119.11}, "sites": [["Rb", "4i", 0.2265, 0, 0.7223], ["Au", "2a", 0, 0, 0], ["Au", "2d", 0, 0.5, 0.5], ["I", "4i", 0.2221, 0, 0.1485], ["I", "8j", 0.0355, 0.2625, 0.3094]], "relaxed_in": "r²SCAN+rVV10", "starting_structure": "a measured one from the Crystallography Open Database"}, "values": {"r²SCAN_gap_without_the_coupling_eV": 0.59, "r²SCAN_gap_with_the_coupling_eV": 0.51, "valence_top_at": "near k = (0.69, 0, −0.46)", "conduction_bottom_at": "near k = (0, 0.5, 0)", "valence_spin_splitting_meV": 0, "valence_spin_splitting_coefficient_α_eV_Å": 0, "conduction_spin_splitting_meV": 0, "conduction_spin_splitting_coefficient_α_eV_Å": 0}, "measured": ["Measured: band gap 1.11 eV (distorted double perovskite, monoclinic, powder absorption spectroscopy)."], "ground_state": {"method": "r²SCAN+rVV10", "program": "dft", "energy_above_hull_meV_per_atom": 0, "magnetic_order": "none"}, "notes_on_the_results": {"notes": ["Without the coupling, neither edge is a threefold level that lies clear of the other bands, so no split-off energy is given.", "The remaining notes are on the crystal's structure and ground state.", "In our tests on compounds of Rh, Ir, Pd, Pt or Au with oxygen or a halogen, so narrow a gap in r²SCAN+rVV10 was typically 45 to 65% narrower than HSE06's, which may itself be too wide."]}, "run_times": {"this_property": ["r²SCAN single point, 2 runs (10 atoms): 11 s (24 k-points) and 30 s (100 k-points) on 4 vCPUs (AMD EPYC).", "r²SCAN single point with band energies, 2 runs (10 atoms, 60 k-points): 12 s (bands at 59 k-points) and 18 s (bands at 118 k-points) on 16 vCPUs (AMD EPYC).", "r²SCAN single point with band energies, 3 runs (10 atoms, 60 k-points): from 23 s (bands at 15 k-points) to 30 s (bands at 30 k-points) on 4 vCPUs (AMD EPYC), summing to 77 s.", "r²SCAN+SOC single point with band energies (10 atoms, 48 k-points, with a search for the band edges over many further k-points): 40 s on 16 vCPUs (AMD EPYC).", "Together these used 27 vCPU-minutes."]}}